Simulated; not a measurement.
{"formula": "LaBiS3", "space_group": "P2_1/m", "property": "refractive index and optical absorption", "method": {"name": "r²SCAN+rVV10 by independent particles, moved to HSE06's gap, without excitons, local fields, phonons or spin–orbit coupling", "program": "dft", "known_error": "In our tests on 54 crystals with direct gaps over 1.2 eV, it missed the refractive index measured below the gap by 3% on average, while Abbe numbers were about a quarter too high, and absorption near the edge was often only half the measured."}, "notes": ["If p, d or f levels of Bi form a band edge, spin–orbit coupling mixes them, which can brighten a weak or forbidden transition, though not one that parity forbids, and can shrink the spread between polarisations. r²SCAN+rVV10 misplaces the f levels of La, so the transitions from or to them are unreliable.", "The onsets share the error of HSE06's gap. In our tests on 56 compounds of Tl, Pb or Bi, HSE06 without spin–orbit coupling missed the measured gap by 0.5 eV on average, and was usually too wide.", "Coordinates of k are in the reciprocal axes of the conventional cell.", "The remaining notes are on the crystal's structure and ground state.", "Without spin–orbit coupling, the gap in r²SCAN+rVV10 of a compound of Pb, Bi or Po can be far wider than the real one, as it is in PbTe and Bi₂Te₃.", "With spin–orbit coupling a gap in r²SCAN+rVV10 is usually too narrow, so it needn't be nearer the real one than the gap without."], "caution": "Some of these results are doubtful; see the notes after them.", "structure": {"cell": {"a": 7.97, "b": 4.048, "c": 8.064, "beta": 93.27}, "sites": [["La", "2e", 0.1256, 0.25, 0.2798], ["Bi", "2e", 0.6529, 0.25, 0.1694], ["S", "2e", 0.1205, 0.25, 0.8942], ["S", "2e", 0.6108, 0.25, 0.8223], ["S", "2e", 0.8198, 0.25, 0.4729]], "relaxed_in": "r²SCAN+rVV10", "starting_structure": "a calculated one from the Alexandria database"}, "values": {"refractive_index_at_long_wavelengths": 3.0, "electronic_permittivity": 9.0, "refractive_index_at_589_nm": 3.46, "refractive_index_at_589_nm_by_polarisation": {"at 6° from a": 3.37, "nearly perpendicular to the ab plane": 3.49, "along b": 3.52}, "birefringence_at_long_wavelengths": 0.084, "birefringence_at_589_nm": 0.143, "abbe_number": null, "onset_of_direct_absorption_at_1_per_μm_eV": 2.05, "onset_above_band_gap_eV": 0.1, "onset_of_direct_absorption_at_10_per_μm_eV": 2.75, "direct_absorption_at_589_nm_per_μm": 1.3, "efficiency_of_an_ideal_solar_cell_0.5_μm_thick_by_direct_absorption_percent": 20.5}, "ground_state": {"method": "r²SCAN+rVV10", "program": "dft", "energy_above_hull_meV_per_atom": 45, "magnetic_order": "none"}, "notes_on_the_results": {"notes": ["Every transition is moved up by 0.35 eV, which makes the least direct gap 1.95 eV, as in HSE06. That is also its band gap.", "The transition across r²SCAN+rVV10's least direct gap, at the zone-boundary point k = (0.5, 0, 0), is weak: its Kane energy 2|p|²/m is 0.77 eV, as a mean over polarisations. The first transition at that point whose mean Kane energy is 1 eV or more lies 0.73 eV higher.", "Some polarisation reaches 1 per μm at 1.97 eV, and at 2.27 eV all of them do, a spread of 0.30 eV. The first polarisation lies at 27° from c and the last at 25° from a, 85° apart.", "Up to 9 eV, the mean ε₂, smoothed, has a peak of 18 at 4.2 eV.", "Light of 589 nm lies above the direct gap, so the index there is the real part of a complex one, which we haven't tested and which can change fast with the wavelength. The mean index rises by 0.3722 from 656 to 486 nm, for an Abbe number of 6.6, which doesn't count, since the crystal absorbs at or near those wavelengths.", "Sunlight (AM1.5G) offers 15.6 mA/cm² above the band gap of 1.95 eV, of which a film 500 nm thick on a mirror, with no reflection at its front, absorbs 13.5. With only the radiative loss of a perfect absorber with that gap, a film's efficiency would be 20.5%.", "Spin–orbit coupling, which is left out, narrows the least direct gap by 0.63 eV, and may move the onsets by as much. The absorption at 589 nm could then be much stronger. A solar cell's efficiency could be far from this one.", "The remaining notes are on the crystal's structure and ground state.", "The crystal lies 45 meV per atom above another structure of this formula, one built by analogy with a form of LaTmS₃, in space group P2_1/m too but with its atoms arranged differently."]}, "run_times": {"this_property": ["HSE06 single point with band energies (10 atoms, 36 k-points, bands at 3 k-points): 21 s on 16 vCPUs (AMD EPYC).", "r²SCAN+rVV10 single point with independent-particle optics, 2 runs (10 atoms, 72 k-points): 30 s (1 k-point for the optics, 43 empty bands) and 11 min (72 empty bands) on 4 vCPUs (AMD EPYC).", "Together these used 52 vCPU-minutes."]}}